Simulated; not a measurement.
{"reaction": "BH2(NEt2) → BH + HNEt2", "what": "Reductive elimination of H–NEt2 from (diethylamino)borane, in the gas", "ligands": {"NEt2": "diethylamido"}, "about": "Each species is calculated as one uncharged molecule in vacuum, in its lowest form found, whatever its form in a real solid, liquid or vapour. Molecules are chosen to fill series, and some have never been made.", "series": ["Reductive elimination of H–NEt2 from MH2(NEt2), in the gas", "Reductive elimination of H–X from BH2X, in the gas"], "method": {"program": "The DFT code, in Gaussian basis sets, with all electrons and scalar relativity (X2C).", "structures": "Shapes, conformers and spins were searched with the learned potential OrbMol-v2. The lowest few of each spin were then relaxed in PBE0-D3(BJ), which also gave the harmonic vibrations. That used x2c-TZVPPall on C and H, and the energies' basis on other atoms.", "energies": "Single points on those structures, each with a search for lower electronic states, in x2c-TZVPPall (quadruple zeta from K on) with added diffuse functions, and with no counterpoise correction. Open shells are unrestricted, and so is a singlet where that lowers it. Each species has the spin that is lowest in ωB97M-V, which is the main method. ωB97M(2) is a double hybrid.", "CCSD(T)": "On restricted Hartree–Fock orbitals, in x2c-TZVPPall, plus MP2's change on going to x2c-QZVPPall with added diffuse functions. Hf to Hg instead have cc-pwCVTZ-PP and cc-pwCVQZ-PP, with core potentials. The valence is correlated, with any shells just under it, and the rest is frozen. It isn't extrapolated to a complete basis.", "thermal_terms": "An ideal gas at 1 bar, of rigid rotors with PBE0-D3(BJ)'s unscaled harmonic vibrations. The entropy of modes under about 100 cm⁻¹ is damped by Grimme's formula. Only one conformer counts, so entropies and free energies of floppy molecules are rough. All the methods share these terms, and the spin–orbit shift.", "charges_and_bond_orders": "Intrinsic charges and spin populations come from the DFT code's own form of intrinsic atomic orbitals, and bond orders are Wiberg–Mayer indices in similar orbitals.", "spin_orbit_coupling": "Only degenerate radicals' first-order lowering is counted, from their PBE0 orbitals, or for a free atom from the DFT code's built-in PBE atom."}, "check_against_measurements": "This reaction counts as unchecked, as the check had too few cases like it. On 16 measured enthalpies of reductive elimination (of H2, CH4, SiH4 or a halogen, mostly from groups 13 and 14), ωB97M-V is off by a mean of 11 kJ/mol (3.7%), and passes the marks that were set beforehand.", "check_of_the_search": "Of 139 random reactions that were searched again, with 2.5 times the effort and other random starts, 0 of 263 species and 2 of 32 saddles came out over 4 kJ/mol lower. The largest fall in a barrier was 41 kJ/mol (13%). The reaction enthalpies moved by a mean of 0.1 kJ/mol (0.04%). That leaves out 1 whose repeat hadn't ended.", "doubts": ["Some of these results are doubtful; see the notes after them."], "products_less_reactants": {"enthalpy_at_298_K_kJ_per_mol": {"ωB97M-V": 504.4, "PBE0-D3(BJ)": 523.9, "r²SCAN-D4": 524.6, "ωB97M(2)": 510.8, "CCSD(T)": 487.4}, "agreement": "The 5 values agree on its sign. They span 37 kJ/mol, or 7% of ωB97M-V's.", "its_parts_kJ_per_mol": {"ωB97M-V electronic energy": 517.0, "spin–orbit shift": 0.0, "PBE0-D3(BJ) zero-point energy": -18.6, "heating to 298 K": 6.0}, "PBE0-D3(BJ)_entropy_at_298_K_J_per_mol_K": 151, "ωB97M-V_Gibbs_energy_at_1_bar_kJ_per_mol": {"298 K": 459, "500 K": 428, "700 K": 397}, "D3(BJ)_dispersion's_part_of_PBE0's_value_kJ_per_mol": 7.8}, "barrier": {"path": "One step, in the reactant's spin, in which a hydrogen moves from the centre to the ligand, which leaves. No other mechanism was searched, and one may be faster.", "search": "It's the lowest found in 32 tries with the learned potential OrbMol-v2, refined in PBE0-D3(BJ). Only the potential's own saddle, which lies close by, was followed downhill to both sides.", "check_against_measurements": "This reaction counts as unchecked, as the check had too few cases like it. A check on 9 measured activation energies (of β-hydride elimination from alkyls of B, Al and Ga, and of the decay of SiH4, Si2H6 and GeH4) missed its marks, as only 5 gave a saddle in PBE0. With ωB97M-V added for such saddles, 9 of the same cases give one, and ωB97M-V is off by a mean of 10 kJ/mol (6.3%), and most on Si2H6, whose saddle lies under its products. Its changes between like molecules are 83% off, and too few are clear for a verdict.", "notes": ["In enthalpy the saddle lies below the separate products, so parting those takes more than this barrier."], "from_the_separate_reactants_to_the_saddle_without_tunnelling": {"enthalpy_at_298_K_kJ_per_mol": {"ωB97M-V": 435.3, "PBE0-D3(BJ)": 432.5, "r²SCAN-D4": 427.6, "ωB97M(2)": 442.2, "CCSD(T)": 433.7}, "agreement": "The 5 values agree on its sign. They span 15 kJ/mol, or 3% of ωB97M-V's.", "its_parts_kJ_per_mol": {"ωB97M-V electronic energy": 447.3, "spin–orbit shift": 0.0, "PBE0-D3(BJ) zero-point energy": -11.4, "heating to 298 K": -0.6}, "PBE0-D3(BJ)_entropy_at_298_K_J_per_mol_K": 1, "ωB97M-V_Gibbs_energy_at_1_bar_kJ_per_mol": {"298 K": 435, "500 K": 434, "700 K": 433}, "D3(BJ)_dispersion's_part_of_PBE0's_value_kJ_per_mol": -2.3}, "saddle_in_PBE0-D3(BJ)": {"imaginary_wavenumber_cm⁻¹": 1364, "breaking": [{"bond": "B–H", "length_Å": 1.467, "order": 0.4}, {"bond": "B–N", "length_Å": 1.515, "order": 1.1}], "forming": [{"bond": "N–H", "length_Å": 1.174, "order": 0.49}], "moving_hydrogen's_intrinsic_charge_e": 0.26, "centre's_intrinsic_charge_e": -0.34, "atoms_Å": "B 0.000 0.000 0.000; H -1.305 0.637 0.206; H 0.928 0.446 0.637; C -2.078 -2.536 1.007; C -2.267 -1.097 0.587; N -1.135 -0.233 0.976; C -1.021 0.026 2.437; C 0.061 -0.811 3.084; H -1.152 -2.934 0.590; H -2.054 -2.652 2.092; H -2.910 -3.134 0.632; H -2.317 -1.027 -0.501; H -3.187 -0.685 1.017; H -0.792 1.086 2.553; H -1.992 -0.152 2.905; H 1.011 -0.654 2.571; H -0.176 -1.874 3.058; H 0.185 -0.515 4.126"}}, "rates": {"method": "Transition-state theory for this one path, with no tunnelling or recrossing. It's capped where the step or its reverse would outrun the collisions of hard spheres 5 Å across. It's the forward rate alone, in the high-pressure limit, so a small molecule at a reactor's pressure can be far slower, and a surface far faster. The rates aren't checked against measurements, and an error of 10 kJ/mol changes one 8-fold at 300 °C. The methods share their entropies, whose error can be tenfold too, and isn't in the spread.", "200 °C": {"log10_of_the_rate_per_s": {"ωB97M-V": -37.6, "PBE0-D3(BJ)": -39.8, "r²SCAN-D4": -39.9, "ωB97M(2)": -38.3, "CCSD(T)": -35.8}, "spread_across_methods_in_powers_of_ten": 4.1, "in_ωB97M-V": {"set_by": "the products' parting", "ΔH_kJ_per_mol": 505, "log10_of_the_prefactor_of_exp(−ΔH/RT)_per_s": 18.1}}, "300 °C": {"log10_of_the_rate_per_s": {"ωB97M-V": -27.9, "PBE0-D3(BJ)": -29.7, "r²SCAN-D4": -29.8, "ωB97M(2)": -28.5, "CCSD(T)": -26.4}, "spread_across_methods_in_powers_of_ten": 3.4, "in_ωB97M-V": {"set_by": "the products' parting", "ΔH_kJ_per_mol": 505, "log10_of_the_prefactor_of_exp(−ΔH/RT)_per_s": 18.1}}, "400 °C": {"log10_of_the_rate_per_s": {"ωB97M-V": -21.1, "PBE0-D3(BJ)": -22.6, "r²SCAN-D4": -22.7, "ωB97M(2)": -21.6, "CCSD(T)": -20.4}, "spread_across_methods_in_powers_of_ten": 2.3, "in_ωB97M-V": {"set_by": "the products' parting", "ΔH_kJ_per_mol": 505, "log10_of_the_prefactor_of_exp(−ΔH/RT)_per_s": 18.1}}}, "species": [{"species": "BH2(NEt2)", "name": "(diethylamino)borane", "formula": "C4H12BN", "spin": "singlet", "starts_relaxed": {"by the learned potential": 32, "by DFT, until clearly higher": 3}, "in_PBE0-D3(BJ)": {"bonds_to_the_centre": [{"ligand": "H", "count": 2, "distances_Å": {"B–H": 1.198}, "bond_order": 0.98, "relaxed_force_constant_N_per_m": 367, "ligand's_intrinsic_charge_e": 0.0}, {"ligand": "NEt2", "count": 1, "distances_Å": {"B–N": 1.384}, "bond_order": 1.46, "relaxed_force_constant_N_per_m": 687, "ligand's_intrinsic_charge_e": 0.05}], "angles_degrees": {"H–B–H": [122], "H–B–N": [119]}, "centre's_charge_e": {"intrinsic": -0.05, "Bader": 1.97}, "dipole_moment_D": 2.06, "highest_filled_level_eV": -7.33, "orbital_gap_eV": 7.13, "zero_point_energy_kJ_per_mol": 425.1, "entropy_at_298_K_J_per_mol_K": 354, "strongest_harmonic_infrared_bands_[cm⁻¹,km/mol]": [[1526, 86], [2561, 121], [2640, 145], [3053, 68], [3130, 81]], "atoms_Å": "B 0.000 0.000 0.000; H 1.119 0.180 0.386; H -0.299 0.118 -1.154; C -2.672 -2.111 0.461; C -2.351 -0.627 0.521; N -0.977 -0.355 0.914; C -0.704 -0.482 2.338; C -1.184 0.711 3.146; H -2.034 -2.608 -0.272; H -2.523 -2.599 1.425; H -3.713 -2.263 0.171; H -2.510 -0.177 -0.459; H -3.034 -0.127 1.214; H -1.168 -1.399 2.716; H 0.372 -0.599 2.459; H -2.261 0.862 3.049; H -0.683 1.621 2.814; H -0.966 0.564 4.206"}}, {"species": "BH", "name": "boron monohydride", "formula": "HB", "spin": "singlet", "spins_tried": ["singlet", "triplet"], "starts_relaxed": {"by the learned potential": 18, "by DFT, until clearly higher": 2}, "in_PBE0-D3(BJ)": {"bonds_to_the_centre": [{"ligand": "H", "count": 1, "distances_Å": {"B–H": 1.234}, "bond_order": 1.0, "relaxed_force_constant_N_per_m": 301, "ligand's_intrinsic_charge_e": 0.01}], "centre's_charge_e": {"intrinsic": -0.01, "Bader": 0.68}, "dipole_moment_D": 1.41, "highest_filled_level_eV": -6.81, "orbital_gap_eV": 4.51, "zero_point_energy_kJ_per_mol": 14.1, "entropy_at_298_K_J_per_mol_K": 172, "strongest_harmonic_infrared_bands_[cm⁻¹,km/mol]": [[2352, 261]], "atoms_Å": "B 0.000 0.000 0.000; H -0.679 0.553 0.870"}}, {"species": "HNEt2", "name": "diethylamine", "formula": "C4H11N", "smiles": "CCNCC", "spin": "singlet"}], "notes_on_the_results": {"doubts": ["The DFT code warned of the saddle in ωB97M-V (changed spin), so that method's value is less sure.", "The DFT code warned of the saddle in ωB97M(2) (changed spin), so that method's value is less sure.", "The DFT code warned of the saddle in r²SCAN-D4 (changed spin, unstable start), so that method's value is less sure.", "The DFT code warned of BH in r²SCAN-D4 (unstable start), so that method's value is less sure."]}, "run_times": ["search over shapes, conformers and spins, with the learned potential OrbMol-v2, 3 runs (2 to 18 atoms): 12 to 100 s each on 4 vCPUs (AMD EPYC).", "PBE0-D3(BJ) relaxations and vibrations, in the DFT code (18 atoms): 101 s on 8 vCPUs (AMD EPYC).", "single points in four functionals, with PBE0's charges and bond orders, in the DFT code, 2 runs (18 atoms): 72 to 120 s each on 8 vCPUs (AMD EPYC).", "PBE0-D3(BJ) relaxations and vibrations, in the DFT code, 2 runs (2 to 16 atoms): 19 to 40 s each on 4 vCPUs (AMD EPYC).", "single points in four functionals, with PBE0's charges and bond orders, in the DFT code, 2 runs (2 to 16 atoms): 21 to 66 s each on 4 vCPUs (AMD EPYC).", "CCSD(T) in a triple-zeta basis, and MP2 in a quadruple-zeta one, in the DFT code, 3 runs (16 to 18 atoms): 30 to 118 s each on 16 vCPUs (AMD EPYC).", "CCSD(T) in a triple-zeta basis, and MP2 in a quadruple-zeta one, in the DFT code (2 atoms): 8 s on 4 vCPUs (AMD EPYC).", "search for the saddle point, with the learned potential OrbMol-v2 (18 atoms): 307 s on 4 vCPUs (AMD EPYC).", "PBE0-D3(BJ) saddle search and vibrations, in the DFT code (18 atoms): 135 s on 8 vCPUs (AMD EPYC)."]}